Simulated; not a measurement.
{"defect": "interstitial C", "place": "2.8 Å into the amorphous Al₂O₃ from interface 1, the Si face, (0001), of 4H-SiC under Al₂O₃", "stack": "Al₂O₃ on 4H-SiC(0001)", "series": ["interstitial C in a stack of Al₂O₃ on 4H-SiC(0001), by its depth at interface 1, the Si face, (0001), of 4H-SiC under Al₂O₃"], "model": "The clean cell has 285 atoms and is 11.1 × 11.1 Å in the plane. It repeats 12 Å of 4H-SiC and 12 Å of amorphous Al₂O₃, with no vacuum. The cell is a periodic stack of 12 Å of 4H-SiC(0001), at its own r²SCAN lattice in the plane, and 12 Å of amorphous Al₂O₃, of about 3.1 g/cm³. The channel's two faces have 13 Si–O, 7 C–Al, 6 C–O, 2 C–H and 2 Si–H bonds. The film has just enough oxygen to close every shell. The learned potentials NEP89 and PET-MAD melted the film and cooled it over about 90 ps, with restraints that kept the faces' chosen bonds, the layers and a small dipole, and kept it from crystallising. It was chosen from several such quenches for a clean gap and a weak field in the channel, in r²SCAN. r²SCAN made and undid 12 defects in it, to let it settle, and relaxed its atoms and its period. A real interface has many local structures, and this is only one model. The disorder of so small a cell leaves a built-in field of about 0.9 V/nm in the film, in HSE06, which shifts its levels with depth.", "method": "Plane-wave PAW DFT in our DFT code, with waves that fade out about a cutoff of 510 eV and end at 561, the one k-point (¼, ¼, ¼) and 0.01 eV of Gaussian smearing. The meta-GGA r²SCAN and the screened hybrid HSE06 each relaxed all the atoms, at a fixed lattice. The learned potential PET-MAD, which knows no charge, relaxed 78 starts near this site and proposed 32 forms. Rough neutral single points, and then the relaxed states' orbitals, suggested which charges could be stable with the Fermi level between about -1.6 and 3.5 eV on HSE06's scale below. No charge past ±4 was tried, nor past ±2 in a cell that differs from the clean one only by an O atom or an added H. r²SCAN relaxed the likeliest forms, and some that were built by rule, with the charge +2, +1, 0, −1 or −2. In each charge that it held, it also relaxed any new form among the lowest two that another learned potential found from those forms and 32 or more distortions. That search had two rounds, whose starts and forms are counted together, repeats included. The second had more and other distortions, and handed up to twice as many forms to r²SCAN. HSE06 relaxed the lowest of them and further starts, with the charge +2, +1, 0, −1 or −2. Each charge's lowest state was then solved again, in every functional, with a free spin and a search for lower electronic states. A charge counts only if it stays at the defect. Its periodic images are removed by this study's own solution of Komsa and Pasquarello's model, with a Gaussian charge and a fitted dipole between layers of calculated permittivity, lined up at the far atoms. As a check, HSE06 relaxed each state again in a cell of twice the area, without that search. A layer's band edges are calculated apart, in the same functional on a k-mesh, and lined up by the potential at its inner atoms. They are the bulk material's, and lack a thin layer's confinement, though a monolayer's are those of the lone sheet. A crystal's have r²SCAN's shift from spin–orbit coupling, which nothing else has, and a glass's lie in the tails of its bands. No energy has vibrations or temperature.", "known_errors": "Against 10 measured levels of dangling bonds at Si and SiC under SiO₂, HSE06 was 0.58 eV off on average (28% of the gap). That failed our check, as it did no better between like cases than predicting no change. On Si its +1/0 levels were on average 0.31 eV too low (28%), and its 0/−1 levels 0.13 eV too high (12%). On SiC those of a C adatom over a second-layer C, which may not be the measured centre, were 2.01 eV too high (62%). On the hollow site, which was tried afterwards, its +1/0 level was 0.43 eV too low (13%), and its 0/−1 level 0.92 eV too high (28%). Against 46 measured levels of main-group defects in bulk crystals, placed in the middle of such stacks' channels, HSE06 gave a value for 43, and was 0.13 eV off on average (7% of the gap). That missed our marks, but beat predicting no change between like cases. Against 24 measured levels of transition metals placed likewise, HSE06 was 0.18 eV off on average (13% of the gap). That passed our check. Against 9 measured levels in insulators, which are less surely assigned, HSE06 gave a value for 7, and was 0.54 eV off on average (8% of the insulator's calculated gap), mostly too low. That missed our marks, but beat predicting no change between like cases. Against 36 measured valence offsets at insulators, HSE06 was 0.73 eV off on average (36% of their size), mostly too low. That missed our marks, but beat predicting no change between like cases. HSE06's isotropic hyperfine couplings were a median of 22% from 9 measured ones. That missed our marks, but beat predicting no change between like cases. This stack's HSE06 barrier for holes from 4H-SiC into amorphous Al₂O₃, at its (0001) face, is 0.25 eV (14%) under one laboratory's measurement. This stack's HSE06 barrier for electrons from 4H-SiC into amorphous Al₂O₃, at its (0001) face, is 0.89 eV (57%) under one laboratory's measurement. A 4×4 k-mesh moved r²SCAN's formation energies of seven defects by up to 0.03 eV (about 1%) in a stack on Si that is 12 Å wide, and a Si vacancy's by 0.18 eV (about 5%) in one of 11 Å. The search for forms had one round unless the method says two, and it can miss a lower one, above all in a glass. After one round, a harder search put some charge over 0.1 eV lower in r²SCAN in 18 of 70 random defects, by 0.55 eV on average (19% of those formation energies) and up to 1.3. After two, a third round did so in 8 of 50 others, by 0.47 eV on average (23% of those formation energies) and up to 1.0. A state with fewer than two unpaired electrons had our DFT code's light search for lower electronic states, and its standard one lowered none of 180 such states. In 139 defects, VASP's r²SCAN levels on the same structures differed by 0.02 eV on average (0.8% of the first layer's HSE06 gap).", "notes": ["In charge 0, −1 and −2 the atoms ended in different forms in HSE06 and r²SCAN, so part of their difference is one of structure.", "In HSE06's charge 0, −1 and −2 the defect's rebonding has left Si136 short of a bond, about 4 Å away and 0.9 Å into the 4H-SiC from interface 1, the Si face, (0001), of 4H-SiC under Al₂O₃. In charge −1 an unpaired electron is centred there. A carrier on such an atom counts as staying at the defect, but the place given and the model of the images don't follow it there. ", "In HSE06's charge 0, −1 and −2 one of the stack's own H atoms has left its bond (Si136–H151), which makes another defect. Its energy and levels include that reaction.", "The defect may have further levels in its own layer's wider gap, since a charge whose orbital lies in the bands of 4H-SiC can't be kept on it here.", "A level within about 1 eV of an edge of amorphous Al₂O₃ may be that of a carrier which the glass traps by itself, beside the defect.", "In charge +2 it lies 1.8 Å into the amorphous Al₂O₃ from interface 1, the Si face, (0001), of 4H-SiC under Al₂O₃."], "conventions": "Edges, levels and orbitals count from each functional's own valence edge of 4H-SiC, where that layer comes nearest to the defect. A formation energy has the Fermi level there, and exchanges atoms with graphite. A solid element has its r²SCAN structure, a dense k-mesh, and no spin unless it's Cr, Mn, Fe, Co or Ni. Atoms keep their numbers in the clean stack. The near atoms' places count from the defect's centre, with z across the layers. Each is at its periodic image nearest that, so a bond may cross the cell's edge. An IAO charge is an atom's charge in our DFT code's intrinsic atomic orbitals. A distortion includes any shift of whole layers against each other, which so small a cell can exaggerate.", "band_edges_eV": {"HSE06": {"4H-SiC": {"valence": 0.0, "conduction": 3.13}, "amorphous Al₂O₃": {"valence": -1.88, "conduction": 3.56}}, "HISS": {"4H-SiC": {"valence": 0.0, "conduction": 3.67}, "amorphous Al₂O₃": {"valence": -2.19, "conduction": 4.31}}, "TASK": {"4H-SiC": {"valence": 0.0, "conduction": 2.96}, "amorphous Al₂O₃": {"valence": -1.66, "conduction": 4.46}}, "r²SCAN": {"4H-SiC": {"valence": 0.0, "conduction": 2.6}, "amorphous Al₂O₃": {"valence": -1.47, "conduction": 2.9}}, "G₀W₀ from HSE06, in the bulk crystal, on HSE06's scale, with no like correction to the defect's levels": {"known_error": "G₀W₀'s edges aren't shown to be better than the hybrids'. It has no vertex terms or vibrations, its gap of Si is 1.41 eV, or 26% over the 1.12 measured at room temperature, and a start from r²SCAN made seven crystals' gaps 6 to 15% narrower.", "4H-SiC": {"valence": -0.68, "conduction": 3.01}}}, "lowest held charges as the Fermi level rises through the gap of 4H-SiC": {"HSE06": ["+2", "0", "−1", "−2"], "HISS": ["+2", "0", "−1", "−2"], "TASK": ["+2", "0", "−1", "−2"], "r²SCAN": ["+2", "0", "−1", "−2"]}, "charge_transition_levels": [{"charges": "+2/+1", "eV": {"HSE06": 1.1, "HISS": 1.35, "TASK": 0.72, "r²SCAN": 0.57}, "against 4H-SiC": {"in the gap": ["HSE06", "HISS", "TASK", "r²SCAN"]}, "in_HSE06": {"both_charges_can_be_the_lowest": false, "mass_weighted_distortion_angstrom_root_u": 3.9, "note": "The two charges differ in their bonds, so the distortion and any relaxation energy include that rebonding, which may have a barrier.", "from the edges of 4H-SiC, eV": {"over_valence": 1.1, "under_conduction": 2.03}, "from the edges of amorphous Al₂O₃, eV": {"over_valence": 2.98, "under_conduction": 2.46}, "at the fixed atoms of charge +2": {"vertical_level_eV": 2.76, "relaxation_energy_eV": 1.65}, "eV in a cell of twice the area": 1.09}}, {"charges": "+2/0", "eV": {"HSE06": 1.03, "HISS": 1.33, "TASK": 0.62, "r²SCAN": 0.55}, "against 4H-SiC": {"in the gap": ["HSE06", "HISS", "TASK", "r²SCAN"]}, "in_HSE06": {"both_charges_can_be_the_lowest": true, "mass_weighted_distortion_angstrom_root_u": 10.6, "note": "The two charges differ in their bonds, so the distortion and any relaxation energy include that rebonding, which may have a barrier.", "from the edges of 4H-SiC, eV": {"over_valence": 1.03, "under_conduction": 2.11}, "from the edges of amorphous Al₂O₃, eV": {"over_valence": 2.9, "under_conduction": 2.54}, "eV in a cell of twice the area": 1.02}}, {"charges": "+1/0", "eV": {"HSE06": 0.95, "HISS": 1.31, "TASK": 0.53, "r²SCAN": 0.52}, "against 4H-SiC": {"in the gap": ["HSE06", "HISS", "TASK", "r²SCAN"]}, "in_HSE06": {"both_charges_can_be_the_lowest": false, "mass_weighted_distortion_angstrom_root_u": 9.5, "note": "The two charges differ in their bonds, so the distortion and any relaxation energy include that rebonding, which may have a barrier.", "from the edges of 4H-SiC, eV": {"over_valence": 0.95, "under_conduction": 2.18}, "from the edges of amorphous Al₂O₃, eV": {"over_valence": 2.83, "under_conduction": 2.61}, "at the fixed atoms of charge +1": {"vertical_level_eV": 3.32, "relaxation_energy_eV": 2.37}, "eV in a cell of twice the area": 0.95}}, {"charges": "0/−1", "eV": {"HSE06": 1.87, "HISS": 2.2, "TASK": 1.55, "r²SCAN": 1.34}, "against 4H-SiC": {"in the gap": ["HSE06", "HISS", "TASK", "r²SCAN"]}, "in_HSE06": {"both_charges_can_be_the_lowest": true, "mass_weighted_distortion_angstrom_root_u": 2.2, "from the edges of 4H-SiC, eV": {"over_valence": 1.87, "under_conduction": 1.27}, "from the edges of amorphous Al₂O₃, eV": {"over_valence": 3.74, "under_conduction": 1.69}, "at the fixed atoms of charge −1": {"vertical_level_eV": 0.89, "relaxation_energy_eV": 0.98}, "eV in a cell of twice the area": 1.88}}, {"charges": "−1/−2", "eV": {"HSE06": 2.66, "HISS": 3.16, "TASK": 2.41, "r²SCAN": 2.44}, "against 4H-SiC": {"in the gap": ["HSE06", "HISS", "TASK", "r²SCAN"]}, "in_HSE06": {"both_charges_can_be_the_lowest": true, "mass_weighted_distortion_angstrom_root_u": 2.1, "from the edges of 4H-SiC, eV": {"over_valence": 2.66, "under_conduction": 0.48}, "from the edges of amorphous Al₂O₃, eV": {"over_valence": 4.53, "under_conduction": 0.91}, "at the fixed atoms of charge −1": {"vertical_level_eV": 3.3, "relaxation_energy_eV": 0.64}, "eV in a cell of twice the area": 2.76}}], "U = E(q+1) + E(q−1) − 2E(q), in eV, by q": {"+1": {"HSE06": -0.15, "HISS": -0.03, "TASK": -0.19, "r²SCAN": -0.05}, "0": {"HSE06": 0.92, "HISS": 0.89, "TASK": 1.02, "r²SCAN": 0.82}, "−1": {"HSE06": 0.79, "HISS": 0.96, "TASK": 0.86, "r²SCAN": 1.1}}, "charge_states": [{"charge": "+2", "formation_energy_eV": {"HSE06": 1.92, "HISS": 1.35, "r²SCAN": 2.99}, "in_HSE06": {"net_spin_moment_mu_B": 0, "atoms": [{"atom": "C286", "bonds_angstrom": {"O152": 1.277, "O226": 1.323, "Al268": 2.024}, "bond_angles_degrees": [114.9, 118.7, 125.7], "iao_charge": 0.3}, {"atom": "O152", "bonds_angstrom": {"C286": 1.277, "Si137": 1.841}, "bond_angles_degrees": [132.7], "iao_charge": -0.46, "iao_charge_in_the_clean_stack": -0.85}, {"atom": "Al197", "bonds_angstrom": {"O156": 1.747, "O159": 1.774, "O211": 1.796, "O238": 1.961}, "bond_angles_degrees": [80.5, 84.9, 103.1, 111.2, 134.5, 149.6], "iao_charge": 1.36, "iao_charge_in_the_clean_stack": 1.3}, {"atom": "Al268", "bonds_angstrom": {"O257": 1.765, "O157": 1.792, "O278": 1.877, "O153": 1.953, "C286": 2.024}, "iao_charge": 1.22, "iao_charge_in_the_clean_stack": 1.31}], "new_bonds_angstrom": {"O152–C286": 1.28, "O223–Al273": 1.88, "O226–C286": 1.32, "Al268–C286": 2.02}, "broken_bonds_angstrom": {"O152–Al197": 2.7, "O152–Al268": 2.87}, "largest_move_of_a_host_atom_angstrom": {"within 5 Å": 0.61, "beyond": 0.19}, "localised_orbitals": [{"eV": 2.24, "spin": "both", "filling": 0.0, "share_on_the_near_atoms": 0.94, "largest_shares": {"C286": 0.52, "O152": 0.14, "O226": 0.12}}], "included_correction_for_periodic_images_eV": 0.45, "near_atoms_angstrom": {"O226": [0.02, -0.03, -0.18], "C286": [0.95, 0.25, -1.07], "Al200": [-1.32, 1.31, 0.38], "Al273": [-0.55, -1.96, 0.17], "O152": [1.11, -0.63, -1.98], "O191": [-2.22, -1.52, -0.22], "H151": [-1.53, 0.17, -2.26], "O182": [-0.88, -1.86, 1.96], "O238": [1.31, -2.6, -0.05], "O232": [-1.98, 0.86, 1.96], "O213": [-2.76, 1.08, -0.53], "Al268": [2.28, 1.78, -0.95], "O189": [-0.64, 2.97, 0.33], "Al253": [2.9, -0.06, 1.67], "O278": [3.32, 0.61, 0.1], "O242": [2.0, -1.45, 2.3], "Al210": [-1.66, -0.54, 3.01], "O153": [0.93, 2.7, -2.01], "O257": [2.06, 3.1, 0.2], "Al197": [2.98, -2.36, -1.07], "Si137": [1.45, -0.51, -3.78], "O211": [3.76, -2.33, 0.55], "O157": [3.7, 1.68, -2.04], "O156": [4.01, -1.33, -2.03], "O159": [2.21, -3.61, -2.06]}}, "change of HSE06's formation energy in a cell of twice the area, eV": -0.06, "higher_forms_without_the_electronic_search": {"HSE06": [{"eV_higher": 0.07, "net_spin_moment_mu_B": 0, "new_bonds_angstrom": {"O152–C286": 1.31, "O155–Al273": 2.12, "O223–Al273": 1.86, "O226–Al268": 2.23, "O226–C286": 1.3, "Al273–C286": 2.08}, "broken_bonds_angstrom": {"O152–Al197": 2.97, "O226–Al273": 2.85}}], "r²SCAN": [{"eV_higher": 0.03, "net_spin_moment_mu_B": 0, "new_bonds_angstrom": {"O152–C286": 1.32, "O155–Al273": 2.12, "O223–Al273": 1.87, "O226–Al268": 2.22, "O226–C286": 1.31, "Al273–C286": 2.08}, "broken_bonds_angstrom": {"O152–Al197": 2.96, "O226–Al273": 2.86}}, {"eV_higher": 0.24, "net_spin_moment_mu_B": 0, "new_bonds_angstrom": {"Si137–O226": 1.82, "O152–C286": 1.27, "O155–Al273": 2.14, "O181–Al200": 1.92, "O223–Al273": 1.91, "O226–C286": 1.37, "Al273–C286": 2.08}, "broken_bonds_angstrom": {"Si137–O152": 3.83, "O152–Al197": 4.05, "O181–Al269": 2.41, "Al200–O226": 4.38, "O226–Al273": 3.13}}, {"eV_higher": 0.66, "net_spin_moment_mu_B": 0, "new_bonds_angstrom": {"H151–C286": 1.11, "O155–C286": 1.48, "O191–C286": 1.44, "O226–Al268": 2.15, "Al273–C286": 1.93}, "broken_bonds_angstrom": {"Si136–H151": 2.39, "O155–Al221": 2.53, "O165–Al217": 2.43, "O191–Al273": 2.47}}, {"eV_higher": 0.7, "net_spin_moment_mu_B": 0, "new_bonds_angstrom": {"O184–Al210": 2.16, "O223–Al273": 1.82, "O226–C286": 1.29, "O238–C286": 1.32, "Al253–C286": 2.12}, "broken_bonds_angstrom": {"Al217–O223": 2.29, "Al221–O238": 2.92, "O238–Al281": 2.79}}]}}, {"charge": "+1", "formation_energy_eV": {"HSE06": 3.02, "HISS": 2.7, "r²SCAN": 3.56}, "in_HSE06": {"net_spin_moment_mu_B": 1, "atoms": [{"atom": "C286", "bonds_angstrom": {"O226": 1.383, "O152": 1.428, "Al268": 1.982}, "bond_angles_degrees": [112.3, 113.4, 132.5], "iao_charge": -0.02}, {"atom": "O152", "bonds_angstrom": {"C286": 1.428, "Si137": 1.8, "Al197": 1.986}, "bond_angles_degrees": [104.8, 116.2, 131.3], "iao_charge": -0.57, "iao_charge_in_the_clean_stack": -0.85}, {"atom": "Al268", "bonds_angstrom": {"O257": 1.777, "O157": 1.806, "O278": 1.864, "C286": 1.982, "O153": 1.992}, "iao_charge": 1.21, "iao_charge_in_the_clean_stack": 1.31}], "new_bonds_angstrom": {"O152–C286": 1.43, "O223–Al273": 1.91, "O226–C286": 1.38, "Al268–C286": 1.98}, "broken_bonds_angstrom": {"O152–Al268": 2.85}, "largest_move_of_a_host_atom_angstrom": {"within 5 Å": 0.53, "beyond": 0.16}, "hirshfeld_spins": {"C286": 0.56, "O226": 0.12, "O152": 0.09}, "hyperfine_couplings_MHz": [{"atom": "C286", "isotope": "C-13", "isotropic": 122.8, "principal_values": [44.0, 47.4, 277.0]}, {"atom": "O226", "isotope": "O-17", "isotropic": -16.6, "principal_values": [-54.8, 1.6, 3.4]}, {"atom": "O152", "isotope": "O-17", "isotropic": -21.1, "principal_values": [-41.7, -11.6, -9.9]}, {"atom": "O278", "isotope": "O-17", "isotropic": -20.9, "principal_values": [-32.4, -15.3, -14.9]}], "localised_orbitals": [{"eV": -0.11, "spin": "up", "filling": 1.0, "share_on_the_near_atoms": 0.94, "largest_shares": {"C286": 0.54, "O226": 0.14, "O152": 0.09}}, {"eV": 3.07, "spin": "down", "filling": 0.0, "share_on_the_near_atoms": 0.8, "largest_shares": {"C286": 0.42, "O226": 0.09}}], "included_correction_for_periodic_images_eV": 0.11, "near_atoms_angstrom": {"O226": [-0.08, -0.09, -0.2], "C286": [1.12, 0.17, -0.85], "Al200": [-1.29, 1.26, 0.34], "Al273": [-0.59, -1.92, 0.19], "O152": [1.4, -0.76, -1.91], "H151": [-1.54, 0.13, -2.25], "O191": [-2.27, -1.53, -0.19], "O238": [1.21, -2.6, -0.01], "O182": [-0.92, -1.89, 1.99], "O232": [-1.99, 0.85, 1.95], "O213": [-2.75, 1.1, -0.54], "Al268": [2.31, 1.75, -0.91], "O189": [-0.62, 2.95, 0.32], "Al253": [2.89, -0.12, 1.56], "O242": [1.93, -1.42, 2.36], "Al210": [-1.7, -0.55, 2.98], "O153": [0.94, 2.7, -2.0], "Al197": [2.7, -2.04, -1.14], "O278": [3.49, 0.79, 0.16], "O257": [2.07, 3.13, 0.19], "Si137": [1.46, -0.53, -3.69], "O157": [3.71, 1.69, -2.04]}}, "change of HSE06's formation energy in a cell of twice the area, eV": -0.07, "higher_forms_without_the_electronic_search": {"r²SCAN": [{"eV_higher": 0.37, "net_spin_moment_mu_B": 1, "new_bonds_angstrom": {"O152–C286": 1.48, "O155–Al273": 2.21, "O223–Al273": 1.9, "O226–Al268": 2.01, "O226–C286": 1.39, "Al273–C286": 1.99}, "broken_bonds_angstrom": {"O152–Al268": 2.44, "O226–Al273": 2.93}}, {"eV_higher": 0.47, "net_spin_moment_mu_B": 1, "new_bonds_angstrom": {"Al200–C286": 2.07, "O223–Al273": 1.85, "O226–Al253": 2.15, "O226–C286": 1.19, "Al273–C286": 2.17}, "broken_bonds_angstrom": {"O152–Al268": 2.34, "Al200–O226": 2.82, "O226–Al273": 2.95}}, {"eV_higher": 1.28, "net_spin_moment_mu_B": 1, "new_bonds_angstrom": {"H151–C286": 1.11, "O191–C286": 1.36, "Al200–C286": 2.22, "O226–Al253": 1.95, "O226–Al268": 1.99, "Al273–C286": 1.94}, "broken_bonds_angstrom": {"Si136–H151": 2.49, "O160–Al201": 2.53, "O191–Al273": 2.72, "Al200–O226": 2.55}}]}}, {"charge": "0", "formation_energy_eV": {"HSE06": 3.97, "HISS": 4.01, "r²SCAN": 4.08}, "in_HSE06": {"net_spin_moment_mu_B": 0, "atoms": [{"atom": "C286", "bonds_angstrom": {"H151": 1.107, "O226": 1.435, "Al200": 1.917, "Al273": 1.948}, "bond_angles_degrees": [95.3, 98.0, 106.0, 114.6, 117.6, 119.2], "iao_charge": -0.63}, {"atom": "Si136", "bonds_angstrom": {"C133": 1.811, "C121": 1.812, "C122": 1.815}, "bond_angles_degrees": [118.2, 118.8, 120.2], "iao_charge": 1.2, "iao_charge_in_the_clean_stack": 0.94}, {"atom": "H151", "bonds_angstrom": {"C286": 1.107}, "iao_charge": 0.15, "iao_charge_in_the_clean_stack": -0.12}, {"atom": "O152", "bonds_angstrom": {"Si137": 1.611, "Al197": 1.817}, "bond_angles_degrees": [124.5], "iao_charge": -0.9, "iao_charge_in_the_clean_stack": -0.85}, {"atom": "Al268", "bonds_angstrom": {"O278": 1.833, "O226": 1.837, "O257": 1.841, "O157": 1.862, "O153": 1.993}, "iao_charge": 1.32, "iao_charge_in_the_clean_stack": 1.31}, {"atom": "Al200", "bonds_angstrom": {"O213": 1.755, "O232": 1.839, "O189": 1.86, "C286": 1.917}, "bond_angles_degrees": [95.6, 109.5, 111.4, 111.9, 112.9, 114.2], "iao_charge": 1.23, "iao_charge_in_the_clean_stack": 1.35}, {"atom": "O226", "bonds_angstrom": {"C286": 1.435, "Al268": 1.837, "Al253": 1.855}, "bond_angles_degrees": [100.1, 123.7, 136.1], "iao_charge": -0.62, "iao_charge_in_the_clean_stack": -0.92}, {"atom": "Al273", "bonds_angstrom": {"O191": 1.795, "O182": 1.867, "C286": 1.948, "O223": 1.984, "O238": 1.995}, "iao_charge": 1.19, "iao_charge_in_the_clean_stack": 1.32}], "new_bonds_angstrom": {"H151–C286": 1.11, "Al200–C286": 1.92, "O223–Al273": 1.98, "O226–Al253": 1.85, "O226–Al268": 1.84, "O226–C286": 1.43, "Al273–C286": 1.95}, "broken_bonds_angstrom": {"Si136–H151": 3.27, "O152–Al268": 2.6, "Al200–O226": 2.88, "O226–Al273": 2.93}, "largest_move_of_a_host_atom_angstrom": {"within 5 Å": 1.75, "beyond": 0.23}, "localised_orbitals": [{"eV": 0.28, "spin": "both", "filling": 1.0, "share_on_the_near_atoms": 0.95, "largest_shares": {"C286": 0.38, "O226": 0.2, "Al200": 0.1, "Al273": 0.09}}], "included_correction_for_periodic_images_eV": -0.04, "near_atoms_angstrom": {"C286": [0.0, 0.0, 0.0], "H151": [-0.15, -0.01, -1.1], "O226": [1.38, 0.35, 0.2], "Al200": [-1.33, 1.31, 0.44], "Al273": [-0.56, -1.85, 0.28], "O191": [-2.27, -1.55, -0.17], "O152": [1.73, -0.66, -2.07], "Al268": [2.28, 1.56, -0.84], "O238": [1.24, -2.66, -0.02], "O213": [-2.72, 1.11, -0.6], "O182": [-1.03, -1.98, 2.08], "Al253": [2.69, -0.06, 1.45], "O232": [-2.21, 0.9, 2.01], "O189": [-0.68, 3.05, 0.37], "O153": [0.91, 2.5, -1.94], "O242": [1.87, -1.41, 2.42], "Al210": [-1.78, -0.56, 2.92], "Al197": [2.69, -1.93, -1.19], "O278": [3.62, 0.83, 0.18], "O257": [2.09, 3.1, 0.16], "O223": [-1.07, -3.76, 0.2], "Si137": [1.57, -0.59, -3.67], "C122": [0.27, 0.7, -4.21], "Si136": [-1.47, 0.19, -4.08], "O157": [3.7, 1.66, -2.05], "C121": [-1.89, -1.56, -4.28], "C133": [-2.79, 1.42, -4.28]}}, "change of HSE06's formation energy in a cell of twice the area, eV": -0.07, "higher_forms_without_the_electronic_search": {"HSE06": [{"eV_higher": 0.04, "net_spin_moment_mu_B": 0, "new_bonds_angstrom": {"Al200–C286": 1.99, "O223–Al273": 1.91, "O226–Al253": 2.0, "O226–Al268": 2.05, "O226–C286": 1.27, "Al273–C286": 2.02}, "broken_bonds_angstrom": {"O152–Al268": 2.45, "Al200–O226": 2.82, "O226–Al273": 2.91}}], "r²SCAN": [{"eV_higher": 0.16, "net_spin_moment_mu_B": 0, "new_bonds_angstrom": {"Al200–C286": 2.01, "O223–Al273": 1.91, "O226–Al253": 2.15, "O226–C286": 1.3, "Al268–C286": 2.07}, "broken_bonds_angstrom": {"O152–Al268": 2.5, "Al200–O226": 2.81}}, {"eV_higher": 0.22, "net_spin_moment_mu_B": 0, "new_bonds_angstrom": {"O223–Al273": 1.92, "O226–C286": 1.33, "Al253–C286": 2.08, "Al268–C286": 2.03}, "broken_bonds_angstrom": {"O152–Al268": 2.63}}, {"eV_higher": 0.39, "net_spin_moment_mu_B": 0, "new_bonds_angstrom": {"O223–Al273": 1.92, "O226–Al268": 2.16, "O226–C286": 1.31, "Al253–C286": 2.15, "Al273–C286": 2.04}, "broken_bonds_angstrom": {"O152–Al268": 2.4, "O226–Al273": 2.94}}, {"eV_higher": 0.4, "net_spin_moment_mu_B": 2, "new_bonds_angstrom": {"Al200–C286": 1.96, "O223–Al273": 1.91, "O226–Al253": 1.98, "O226–Al268": 1.96, "O226–C286": 1.29, "Al273–C286": 2.09}, "broken_bonds_angstrom": {"O152–Al268": 2.32, "Al200–O226": 2.87, "O226–Al273": 2.98}}, {"eV_higher": 1.3, "net_spin_moment_mu_B": 0, "new_bonds_angstrom": {"H151–C286": 1.12, "O191–C286": 1.47, "Al200–C286": 2.01, "O226–Al253": 1.83, "O226–Al268": 1.96, "Al273–C286": 1.88}, "broken_bonds_angstrom": {"Si136–H151": 2.36, "O160–Al201": 2.67, "O191–Al273": 2.65, "Al200–O226": 2.94}}]}}, {"charge": "−1", "formation_energy_eV": {"HSE06": 5.84, "HISS": 6.22, "r²SCAN": 5.42}, "in_HSE06": {"net_spin_moment_mu_B": 1, "atoms": [{"atom": "C286", "bonds_angstrom": {"H151": 1.107, "O226": 1.436, "Al200": 1.917, "Al273": 1.946}, "bond_angles_degrees": [94.7, 96.7, 106.2, 115.0, 117.8, 119.5], "iao_charge": -0.64}, {"atom": "Si136", "bonds_angstrom": {"C121": 1.887, "C133": 1.888, "C122": 1.891}, "bond_angles_degrees": [110.7, 111.0, 111.8], "iao_charge": 0.79, "iao_charge_in_the_clean_stack": 0.94}, {"atom": "H151", "bonds_angstrom": {"C286": 1.107}, "iao_charge": 0.17, "iao_charge_in_the_clean_stack": -0.12}, {"atom": "O152", "bonds_angstrom": {"Si137": 1.62, "Al197": 1.812}, "bond_angles_degrees": [124.4], "iao_charge": -0.9, "iao_charge_in_the_clean_stack": -0.85}, {"atom": "Al268", "bonds_angstrom": {"O226": 1.84, "O278": 1.841, "O257": 1.851, "O157": 1.862, "O153": 1.984}, "iao_charge": 1.32, "iao_charge_in_the_clean_stack": 1.31}, {"atom": "Al200", "bonds_angstrom": {"O213": 1.744, "O232": 1.847, "O189": 1.862, "C286": 1.917}, "bond_angles_degrees": [94.4, 111.0, 111.4, 111.6, 113.0, 114.1], "iao_charge": 1.22, "iao_charge_in_the_clean_stack": 1.35}, {"atom": "O226", "bonds_angstrom": {"C286": 1.436, "Al268": 1.84, "Al253": 1.847}, "bond_angles_degrees": [100.4, 123.4, 136.2], "iao_charge": -0.62, "iao_charge_in_the_clean_stack": -0.92}, {"atom": "Al273", "bonds_angstrom": {"O191": 1.792, "O182": 1.88, "C286": 1.946, "O223": 1.981, "O238": 1.994}, "iao_charge": 1.18, "iao_charge_in_the_clean_stack": 1.32}], "new_bonds_angstrom": {"H151–C286": 1.11, "Al200–C286": 1.92, "O223–Al273": 1.98, "O226–Al253": 1.85, "O226–Al268": 1.84, "O226–C286": 1.44, "Al273–C286": 1.95}, "broken_bonds_angstrom": {"Si136–H151": 2.94, "O152–Al268": 2.57, "Al200–O226": 2.88, "O226–Al273": 2.93}, "largest_move_of_a_host_atom_angstrom": {"within 5 Å": 1.76, "beyond": 0.23}, "hirshfeld_spins": {"Si136": 0.53}, "hyperfine_couplings_MHz": [{"atom": "Si136", "isotope": "Si-29", "isotropic": -516.1, "principal_values": [-655.2, -446.8, -446.3]}, {"atom": "C133", "isotope": "C-13", "isotropic": 32.4, "principal_values": [27.7, 28.0, 41.5]}, {"atom": "C121", "isotope": "C-13", "isotropic": 30.7, "principal_values": [25.8, 26.1, 40.3]}, {"atom": "Si118", "isotope": "Si-29", "isotropic": -32.5, "principal_values": [-39.2, -29.2, -29.1]}], "localised_orbitals": [{"eV": 0.45, "spin": "up", "filling": 1.0, "share_on_the_near_atoms": 0.95, "largest_shares": {"C286": 0.38, "O226": 0.2, "Al200": 0.1, "Al273": 0.09}}, {"eV": 0.46, "spin": "down", "filling": 1.0, "share_on_the_near_atoms": 0.95, "largest_shares": {"C286": 0.38, "O226": 0.2, "Al200": 0.1, "Al273": 0.09}}, {"eV": 1.15, "spin": "up", "filling": 1.0, "share_on_the_near_atoms": 0.77, "largest_shares": {"Si136": 0.44, "C121": 0.07, "C133": 0.07}}, {"eV": 3.38, "spin": "down", "filling": 0.0, "share_on_the_near_atoms": 0.52, "largest_shares": {"Si136": 0.32}}], "included_correction_for_periodic_images_eV": 0.12, "near_atoms_angstrom": {"C286": [0.0, 0.01, 0.02], "H151": [-0.17, 0.01, -1.08], "O226": [1.38, 0.36, 0.22], "Al200": [-1.33, 1.32, 0.45], "Al273": [-0.56, -1.84, 0.26], "O191": [-2.28, -1.54, -0.17], "O152": [1.74, -0.65, -2.07], "Al268": [2.28, 1.56, -0.85], "O238": [1.23, -2.66, -0.03], "O213": [-2.75, 1.14, -0.54], "O182": [-1.03, -1.99, 2.07], "Al253": [2.7, -0.06, 1.44], "O232": [-2.2, 0.9, 2.03], "O189": [-0.68, 3.06, 0.38], "O153": [0.92, 2.5, -1.94], "O242": [1.87, -1.41, 2.43], "Al210": [-1.78, -0.56, 2.9], "Al197": [2.69, -1.92, -1.2], "O278": [3.62, 0.83, 0.18], "O257": [2.08, 3.09, 0.16], "O223": [-1.08, -3.75, 0.2], "Si136": [-1.49, 0.18, -3.7], "Si137": [1.56, -0.57, -3.68], "C122": [0.26, 0.69, -4.22], "O157": [3.7, 1.66, -2.05], "C121": [-1.9, -1.56, -4.3], "C133": [-2.79, 1.42, -4.29]}}, "change of HSE06's formation energy in a cell of twice the area, eV": -0.06, "higher_forms_without_the_electronic_search": {"r²SCAN": [{"eV_higher": 0.51, "net_spin_moment_mu_B": 1, "new_bonds_angstrom": {"Al200–C286": 1.92, "O223–Al273": 2.02, "O226–Al253": 1.94, "O226–C286": 1.43, "Al268–C286": 2.0}, "broken_bonds_angstrom": {"O152–Al268": 2.56, "Al200–O226": 2.88}}, {"eV_higher": 0.56, "net_spin_moment_mu_B": 1, "new_bonds_angstrom": {"O223–Al273": 2.0, "O226–Al268": 1.92, "O226–C286": 1.44, "Al253–C286": 2.05, "Al273–C286": 1.97}, "broken_bonds_angstrom": {"O226–Al273": 2.95}}, {"eV_higher": 1.36, "net_spin_moment_mu_B": 1, "new_bonds_angstrom": {"O226–Al234": 1.79, "O226–C286": 1.49, "Al268–C286": 2.14, "Al273–C286": 2.09}, "broken_bonds_angstrom": {"O226–Al273": 2.9, "Al234–O247": 3.07}}, {"eV_higher": 2.43, "net_spin_moment_mu_B": 1, "new_bonds_angstrom": {"Al197–C286": 2.17, "Al253–C286": 1.85, "Al268–C286": 1.9, "O278–C286": 1.43}, "broken_bonds_angstrom": {"Al268–O278": 2.53}}]}}, {"charge": "−2", "formation_energy_eV": {"HSE06": 8.5, "HISS": 9.38, "r²SCAN": 7.86}, "in_HSE06": {"net_spin_moment_mu_B": 0, "atoms": [{"atom": "C286", "bonds_angstrom": {"H151": 1.107, "O226": 1.438, "Al200": 1.918, "Al273": 1.945}, "bond_angles_degrees": [93.4, 94.8, 106.4, 115.5, 118.3, 120.0], "iao_charge": -0.65}, {"atom": "Si136", "bonds_angstrom": {"C121": 1.965, "C133": 1.971, "C122": 2.004}, "bond_angles_degrees": [102.7, 102.8, 104.9], "iao_charge": 0.4, "iao_charge_in_the_clean_stack": 0.94}, {"atom": "H151", "bonds_angstrom": {"C286": 1.107}, "iao_charge": 0.18, "iao_charge_in_the_clean_stack": -0.12}, {"atom": "O152", "bonds_angstrom": {"Si137": 1.625, "Al197": 1.805}, "bond_angles_degrees": [124.5], "iao_charge": -0.9, "iao_charge_in_the_clean_stack": -0.85}, {"atom": "Al268", "bonds_angstrom": {"O226": 1.842, "O278": 1.848, "O157": 1.856, "O257": 1.857, "O153": 1.988}, "iao_charge": 1.31, "iao_charge_in_the_clean_stack": 1.31}, {"atom": "Al200", "bonds_angstrom": {"O213": 1.73, "O232": 1.855, "O189": 1.862, "C286": 1.918}, "bond_angles_degrees": [92.6, 109.7, 110.5, 113.4, 114.2, 115.0], "iao_charge": 1.22, "iao_charge_in_the_clean_stack": 1.35}, {"atom": "O226", "bonds_angstrom": {"C286": 1.438, "Al253": 1.84, "Al268": 1.842}, "bond_angles_degrees": [100.7, 123.2, 136.1], "iao_charge": -0.62, "iao_charge_in_the_clean_stack": -0.92}, {"atom": "Al273", "bonds_angstrom": {"O191": 1.784, "O182": 1.899, "C286": 1.945, "O223": 1.985, "O238": 1.995}, "iao_charge": 1.18, "iao_charge_in_the_clean_stack": 1.32}], "new_bonds_angstrom": {"H151–C286": 1.11, "Al200–C286": 1.92, "O223–Al273": 1.98, "O226–Al253": 1.84, "O226–Al268": 1.84, "O226–C286": 1.44, "Al273–C286": 1.95}, "broken_bonds_angstrom": {"Si136–H151": 2.78, "O152–Al268": 2.56, "Al200–O226": 2.89, "O226–Al273": 2.94}, "largest_move_of_a_host_atom_angstrom": {"within 5 Å": 1.78, "beyond": 0.26}, "localised_orbitals": [{"eV": 0.71, "spin": "both", "filling": 1.0, "share_on_the_near_atoms": 0.95, "largest_shares": {"C286": 0.38, "O226": 0.19, "Al200": 0.1, "Al273": 0.09}}], "included_correction_for_periodic_images_eV": 0.37, "near_atoms_angstrom": {"C286": [0.02, 0.01, 0.05], "H151": [-0.17, 0.03, -1.04], "O226": [1.4, 0.36, 0.23], "Al200": [-1.31, 1.33, 0.47], "Al273": [-0.56, -1.84, 0.23], "O191": [-2.26, -1.53, -0.19], "O152": [1.73, -0.64, -2.06], "Al268": [2.29, 1.55, -0.85], "O238": [1.25, -2.66, -0.02], "O182": [-1.02, -2.0, 2.07], "O213": [-2.78, 1.21, -0.44], "Al253": [2.73, -0.07, 1.43], "O232": [-2.17, 0.91, 2.06], "O189": [-0.67, 3.08, 0.39], "O153": [0.92, 2.5, -1.93], "O242": [1.89, -1.41, 2.44], "Al210": [-1.76, -0.58, 2.88], "Al197": [2.69, -1.92, -1.21], "O257": [2.09, 3.09, 0.16], "O278": [3.65, 0.83, 0.18], "Si136": [-1.56, 0.15, -3.44], "O223": [-1.07, -3.75, 0.19], "Si137": [1.53, -0.56, -3.67], "C122": [0.22, 0.67, -4.19], "O157": [3.71, 1.65, -2.05], "C121": [-1.91, -1.57, -4.31], "C133": [-2.79, 1.42, -4.31]}}, "change of HSE06's formation energy in a cell of twice the area, eV": 0.04, "higher_forms_without_the_electronic_search": {"HSE06": [{"eV_higher": 0.28, "net_spin_moment_mu_B": 0, "new_bonds_angstrom": {"Al200–C286": 2.1, "O218–Al228": 2.17, "O226–Al234": 1.74, "O226–C286": 1.57, "Al253–C286": 2.36, "Al268–C286": 2.11, "Al273–C286": 2.02}, "broken_bonds_angstrom": {"O226–Al273": 3.0, "Al234–O247": 3.07}}], "r²SCAN": [{"eV_higher": 0.25, "net_spin_moment_mu_B": 0, "new_bonds_angstrom": {"Al200–C286": 1.93, "Al208–O271": 2.09, "O218–Al228": 2.23, "O226–Al234": 1.77, "O226–Al253": 1.9, "O226–C286": 1.56, "Al268–C286": 2.06, "Al273–C286": 1.97}, "broken_bonds_angstrom": {"Al200–O226": 2.65, "O226–Al273": 2.87, "Al234–O247": 2.86}}, {"eV_higher": 0.79, "net_spin_moment_mu_B": 0, "new_bonds_angstrom": {"Al200–C286": 1.99, "O223–Al273": 1.95, "O226–C286": 1.55, "Al253–C286": 2.01, "Al268–C286": 2.02}, "broken_bonds_angstrom": {"O152–Al268": 2.4}}, {"eV_higher": 2.02, "net_spin_moment_mu_B": 0, "new_bonds_angstrom": {"Al179–O278": 1.81, "Al197–C286": 2.03, "Al253–C286": 1.84, "Al268–C286": 1.88, "O278–C286": 1.6}, "broken_bonds_angstrom": {"Al179–O258": 2.88, "Al253–O278": 2.3, "Al268–O278": 2.56}}]}}], "to_add_to_HSE06's_formation_energies_eV": {"with C from 4H-SiC that is in equilibrium with the element Si": 0.55}, "agreement_of_the_functionals": {"formation_energies_of_one_sign": "5 of 5"}, "run_times": ["r²SCAN relaxation in our DFT code, 43 runs (285 to 286 atoms): 49 to 1,924 s each on 16 vCPUs (AMD EPYC, Intel Xeon, Intel Xeon 6975P-C, Intel Xeon Platinum 8375C).", "search of the defect's forms with the learned potential PET-MAD, 2 runs (286 atoms): 509 to 605 s each on 16 vCPUs (AMD EPYC).", "r²SCAN single point with a search for lower states in our DFT code, 6 runs (285 to 286 atoms): 80 to 576 s each on 16 vCPUs (AMD EPYC, Intel Xeon, Intel Xeon 6975P-C).", "r²SCAN rough single points on the proposed forms in our DFT code, 6 runs (286 atoms): 68 to 144 s each on 16 vCPUs (AMD EPYC, Intel Xeon, Intel Xeon 6975P-C).", "relaxations with a learned potential, and not DFT, 10 runs (286 atoms): 10 to 23 s each on one shared H100.", "HSE06 relaxation in our DFT code, 6 runs (285 to 286 atoms): 221 to 809 s each on 16 vCPUs (AMD EPYC, Intel Xeon).", "HSE06 single point with a search for lower states in our DFT code (285 atoms): 33 s on one H200.", "HSE06 relaxation in our DFT code, 10 runs (286 to 571 atoms): 15 to 62 s each on one H100.", "HSE06 single point with a search for lower states in our DFT code, 10 runs (286 atoms): 29 to 139 s each on one H100.", "HSE06 single point with a search for lower states in our DFT code (286 atoms): 678 s on 32 vCPUs (Intel Xeon).", "HISS single point with a search for lower states in our DFT code, 5 runs (286 atoms): 44 to 48 s each on one H100.", "HISS single point with a search for lower states in our DFT code (285 atoms): 75 s on one H200.", "TASK single point with a search for lower states in our DFT code, 4 runs (286 atoms): 11 to 13 s each on one H100.", "TASK single point with a search for lower states in our DFT code, 2 runs (285 to 286 atoms): 85 to 391 s each on 16 vCPUs (AMD EPYC, Intel Xeon).", "r²SCAN relaxation in our DFT code (285 atoms): 13 s on one H100."]}